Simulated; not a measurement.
{"formula": "CsMnICl6", "space_group": "C2", "property": "electric field gradients and quadrupole couplings", "method": {"name": "r²SCAN+U+rVV10 (U = 1.7 eV on Mn)", "program": "dft", "known_error": "In our tests on 74 crystals, none a known magnet or with a U, 83 quadrupole couplings lay typically 10% from the measured ones, but small ones can be far off, and in four salts with nearly degenerate d orbitals Fe's Mössbauer splittings were mostly 1.6 to 3 times too large."}, "notes": ["The gradients are for atoms at rest. Vzz is the tensor's principal value of largest size. A coupling is the size of eQVzz/h, for the isotope's tabulated quadrupole moment Q (Stone, IAEA, INDC(NDS)-0833, 2021). A site's number counts its element's sites in the structure's order.", "Spin–orbit coupling is left out, which can move the gradients at and beside I. In our tests it moved some heavy elements' by next to nothing, and Bi's in Bi₂Se₃ by over half.", "The gradients are those of the magnetic state, whose order, uneven filling of the orbitals or slight distortion can give a site a gradient or an asymmetry that the structure's symmetry forbids. Where it makes a site's atoms differ, the largest is given. An NQR line leaves out the hyperfine field of that order, which would split it.", "The remaining notes are on the crystal's structure and ground state.", "In our tests on five chlorides and bromides, the gap in r²SCAN with a U was up to 1.5 eV too narrow.", "r²SCAN+U+rVV10 can choose the wrong magnetic order, or give one to a crystal that really has none."], "caution": "Some of these results are doubtful; see the notes after them.", "values": {"sites": {"Cs": {"Vzz_1e21_V_per_m2": -4.98, "asymmetry": 0.97, "isotope": "133Cs", "quadrupole_coupling_size_MHz": 0.413, "highest_NQR_line_MHz": 0.08}, "Mn": {"Vzz_1e21_V_per_m2": 2.65, "asymmetry": 0.11, "isotope": "55Mn", "quadrupole_coupling_size_MHz": 21.1, "highest_NQR_line_MHz": 6.32}, "I": {"Vzz_1e21_V_per_m2": -133, "asymmetry": 0.97, "isotope": "127I", "quadrupole_coupling_size_MHz": 2213, "highest_NQR_line_MHz": 588}, "Cl1": {"Vzz_1e21_V_per_m2": 12.7, "asymmetry": 0.57, "Vzz_axis": "towards a neighbouring Mn", "isotope": "35Cl", "quadrupole_coupling_size_MHz": 25.2, "highest_NQR_line_MHz": 13.2}, "Cl2": {"Vzz_1e21_V_per_m2": 16.3, "asymmetry": 0.18, "Vzz_axis": "towards a neighbouring Mn", "isotope": "35Cl", "quadrupole_coupling_size_MHz": 32.1, "highest_NQR_line_MHz": 16.1}, "Cl3": {"Vzz_1e21_V_per_m2": 21.5, "asymmetry": 0.18, "Vzz_axis": "towards a neighbouring I", "isotope": "35Cl", "quadrupole_coupling_size_MHz": 42.5, "highest_NQR_line_MHz": 21.4}}}, "structure": {"cell": {"a": 8.481, "b": 9.692, "c": 7.094, "beta": 104.05}, "sites": [["Cs", "2a", 0, 0, 0], ["Mn", "2b", 0, 0.618, 0.5], ["I", "2b", 0, 0.1719, 0.5], ["Cl", "4c", 0.1272, 0.4496, 0.7061], ["Cl", "4c", 0.1482, 0.7792, 0.6979], ["Cl", "4c", 0.2255, 0.6236, 0.2756]], "relaxed_in": "r²SCAN+U+rVV10 (U = 1.7 eV on Mn)", "starting_structure": "a calculated one from the Alexandria database"}, "ground_state": {"method": "r²SCAN+U+rVV10", "program": "dft", "energy_above_hull_meV_per_atom": 140, "magnetic_order": "ferromagnetic", "kind_of_order_is_decided_in_this_method": false}, "notes_on_the_results": {"notes": ["By Löwdin's projections, Cl1's p orbital along the axis of Vzz holds 1.68 electrons, and the two across it 1.88 each on average; Cl2's p orbital along the axis of Vzz holds 1.65 electrons, and the two across it 1.92 each on average; Cl3's p orbital along the axis of Vzz holds 1.53 electrons, and the two across it 1.91 each on average. These counts move charge from anions to cations, so they compare only between sites with like neighbours, and to about 0.03 electron. In our tests such counts followed large changes of a gradient, but not always those of about 10%.", "Where the asymmetry is near 1, Vzz's sign and axis say little.", "The remaining notes are on the crystal's structure and ground state.", "The crystal's relaxation moved far from the starting structure.", "The magnetic order is undecided, since the lowest states are too close to rank with confidence.", "The electrons with a U may settle in several states, and this is the lowest that a search found in this cell."]}, "run_times": {"this_property": ["r²SCAN+U+rVV10 single point with electric field gradients (9 atoms, 144 k-points, spin-polarised): 48 s on 16 vCPUs (Intel Xeon).", "r²SCAN+U+rVV10 single point (9 atoms, 144 k-points, spin-polarised): 61 s on 16 vCPUs (Intel Xeon).", "Together these used 29 vCPU-minutes."]}}